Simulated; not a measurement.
{"formula": "CdSb2O6", "space_group": "P-31m", "property": "Seebeck coefficient against doping and temperature", "of": {"carriers": "holes"}, "method": {"name": "Boltzmann equation at a constant relaxation time, on HSE06's bands with spin–orbit coupling", "program": "The DFT code and BoltzTraP2 26.3.1", "known_error": "In our only tests with gaps over 1 eV in r²SCAN, on three oxides and TiCoSb, whose gaps reach 2.2 eV, it fell short of all 14 measured coefficients, typically by a third. Our tests had bands that were fitted to HSE06's levels at fewer k-points."}, "notes": ["Each mass is that of one parabolic band with as many holes and the same conductivity or Seebeck coefficient.", "The values without an axis are for grains of all orientations side by side.", "While one sign of carrier conducts, the coefficient depends on how the relaxation time changes with energy, and not on its length. The second set of values has scattering in proportion to the density of states, which in doped crystals missed measurements by more, nearly always falling short, and sometimes had the wrong sign.", "Doping only moves the Fermi level in the static crystal's bands, which is crude at 10²¹ per cm³. Phonon drag and polarons are left out, and whether the crystal can be so doped or so heated isn't calculated.", "The remaining notes are on the crystal's structure and ground state.", "The gap of an oxide of Zn, Cd, In or tetravalent Sn in r²SCAN is often half the real one."], "caution": "Some of these results are doubtful; see the notes after them.", "structure": {"cell": {"a": 5.26, "c": 4.827}, "sites": [["Cd", "1a", 0, 0, 0], ["Sb", "2d", "1/3", "2/3", 0.5], ["O", "6k", 0.3657, 0, 0.2764]], "relaxed_in": "r²SCAN", "starting_structure": "a calculated one from the Materials Project"}, "values": {"net_doping_per_cm3": [1e+18, 1e+19, 1e+20, 1e+21], "seebeck_coefficient_microvolt_per_K": {"300 K": [816, 617, 420, 228], "600 K": [877, 679, 480, 282], "900 K": [908, 709, 511, 312]}, "seebeck_coefficient_with_scattering_by_density_of_states_microvolt_per_K": {"300 K": [736, 537, 342, 167], "600 K": [844, 646, 448, 255], "900 K": [895, 696, 498, 302]}, "seebeck_coefficient_by_axis_microvolt_per_K": {"a": {"300 K": [811, 612, 415, 225], "600 K": [878, 680, 481, 284], "900 K": [909, 711, 512, 314]}, "c": {"300 K": [820, 622, 424, 231], "600 K": [876, 678, 480, 281], "900 K": [906, 708, 509, 311]}}, "conductivity_over_relaxation_time_1e18_per_ohm_m_s": {"300 K": [0.01, 0.1, 1.0, 9.7], "600 K": [0.0076, 0.076, 0.76, 7.4], "900 K": [0.0062, 0.062, 0.61, 6.0]}, "conductivity_over_relaxation_time_by_axis_1e18_per_ohm_m_s": {"a": {"300 K": [0.0078, 0.078, 0.78, 7.2], "600 K": [0.0057, 0.057, 0.57, 5.5], "900 K": [0.0047, 0.047, 0.47, 4.6]}, "c": {"300 K": [0.015, 0.15, 1.5, 14], "600 K": [0.011, 0.11, 1.1, 11], "900 K": [0.0092, 0.092, 0.91, 8.9]}}, "fermi_level_below_the_valence_band_top_eV": {"300 K": [-0.18, -0.12, -0.06, 0.01], "600 K": [-0.42, -0.3, -0.18, -0.06], "900 K": [-0.67, -0.5, -0.32, -0.13]}, "conductivity_mass_in_electron_masses": {"300 K": [2.7, 2.7, 2.8, 2.9], "600 K": [3.7, 3.7, 3.7, 3.8], "900 K": [4.6, 4.6, 4.6, 4.7]}, "seebeck_mass_in_electron_masses": {"300 K": [12, 12, 12, 12], "600 K": [9.8, 9.8, 9.7, 9.5], "900 K": [8.2, 8.2, 8.2, 8.1]}, "highest_power_factor_over_relaxation_time_1e10_W_per_m_K2_s": {"300 K": 50, "600 K": 59, "900 K": 59}, "doping_at_that_power_factor_per_cm3": {"300 K": 1e+21, "600 K": 1e+21, "900 K": 1e+21}, "seebeck_coefficient_at_that_power_factor_microvolt_per_K": {"300 K": 228, "600 K": 282, "900 K": 312}, "gap_of_these_bands_eV": 3.52}, "ground_state": {"method": "r²SCAN", "program": "dft", "energy_above_hull_meV_per_atom": 0, "magnetic_order": "none"}, "notes_on_the_results": {"notes": ["HSE06's levels were calculated at every k-point. A rough fit to them, from r²SCAN's bands, served only to choose the first of those k-points.", "The bands have a gap of 3.52 eV, against a gap of 2.43 eV in r²SCAN with spin–orbit coupling.", "Within 0.3 eV of their top, the valence bands have maxima at a point near k = (0.33, 0.33, 0.12) (2 valleys, shared by 2 bands), at A (one valley, 0.05 eV lower), at a point near k = (0.33, 0.33, 0.21) (2 valleys, 0.11 eV lower), at a point near k = (0.13, 0.13, 0.04) (one valley, 0.15 eV lower) and further off at other points. Here k is in the reciprocal axes of the conventional cell. Valleys with a barrier of under 15 meV between them count as one. Where two bands cross, the interpolation can make the crossing look like a valley.", "The sums count the calculated bands' states within 1.2 eV of the band edges, with BoltzTraP2's limit on the Fermi function's argument (fd._FD_XMAX) set to 60. For the second set, our script finds the mean squared velocity at each energy in bins of 0.005 meV, on up to eight randomly shifted k-meshes.", "BoltzTraP2 interpolated the bands from 165 k-points that symmetry leaves distinct, and misses further points near the edges by about 3 meV. As a check, the sums were repeated with those further points in the interpolation, with other random shifts. That changes the given tables of Seebeck coefficients and conductivities by 3% or less, with a coefficient's size taken as at least 86 μV/K and at most 500.", "The highest power factor is sought among the dopings of 10¹⁷ to 10²¹ per cm³ that give the coefficient the carriers' own sign, and leave the Fermi level within 0.5 eV of the gap. At 300, 600 and 900 K it is still rising at one of those limits."]}, "run_times": {"this_property": ["r²SCAN+SOC single point with band energies, 4 runs (9 atoms, 96 k-points): from 8 s (bands at 52 k-points) to 13 s (bands at 138 k-points) on 16 vCPUs (AMD EPYC), summing to 37 s.", "r²SCAN+SOC single point with band energies, 2 runs (9 atoms, 96 k-points): 9 s (bands at 6 k-points) and 11 s (bands at 13 k-points) on 4 vCPUs.", "Gaussian-process model of a hybrid's correction to the bands, 4 runs: 1 to 2 s each on 4 vCPUs (AMD EPYC), summing to 6 s.", "HSE06+SOC single point with band energies, 3 runs (9 atoms, 4×4×4 k-mesh, light settings): from 63 s (bands at 12 k-points) to 95 s (bands at 18 k-points) on 16 vCPUs (AMD EPYC), summing to 3.7 min.", "HSE06+SOC single point with band energies, 3 runs (9 atoms, 4×4×4 k-mesh, light settings): from 64 s (bands at 7 k-points) to 5.5 min (bands at 117 k-points) on 16 vCPUs (Intel Xeon), summing to 12 min.", "BoltzTraP2, band interpolation and Boltzmann transport, 2 runs (9 atoms, 10 bands): 17 s (165 irreducible k-points) and 21 s (205 irreducible k-points) on 4 vCPUs (AMD EPYC).", "BoltzTraP2, band interpolation and search for valleys (9 atoms, 10 bands, 165 irreducible k-points): 3 s on 4 vCPUs (AMD EPYC).", "Together these used 4.3 vCPU-hours."]}}